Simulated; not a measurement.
{"formula": "Mn3Ge5Br16", "space_group": "Cm", "property": "magnetic ground state among collinear orders", "method": {"name": "r²SCAN+U+rVV10 (U = 1.7 eV on Mn)", "program": "dft", "known_error": "On oxides and halides with a U in our tests, it told rightly whether a magnet has a net moment or is an antiferromagnet in 158 of 184, missed measured ordered moments by 0.3 μB on average, and gave an order to 10 of 11 that really have none. Its competing phases and elements may have used any of our builds. Put on one zero, their energies agreed within 0.13 meV per atom in nine of ten, but about one magnetic run in fifty ended in another state."}, "notes": ["The moments are spins alone, and a site's is that within a sphere whose radius is about 0.4 of its atom's shortest bond.", "A label such as Mn1 counts that element's sites, in the structure's order.", "In our tests on five chlorides and bromides, the gap in r²SCAN with a U was up to 1.5 eV too narrow."], "caution": "Some of these results are doubtful; see the notes after them.", "structure": {"cell": {"a": 13.809, "b": 7.889, "c": 12.843, "beta": 90.37}, "sites": [["Mn", "2a", 0, 0, 0], ["Mn", "4b", 0.0791, 0.2509, 0.5039], ["Ge", "2a", 0.3219, 0, 0.5084], ["Ge", "2a", 0.4974, 0, 0.2583], ["Ge", "2a", 0.839, 0, 0.756], ["Ge", "4b", 0.2462, 0.2467, 0.0055], ["Br", "2a", 0.1602, 0, 0.3849], ["Br", "2a", 0.1613, 0, 0.8792], ["Br", "2a", 0.3266, 0, 0.1302], ["Br", "2a", 0.5051, 0, 0.6215], ["Br", "2a", 0.6584, 0, 0.3818], ["Br", "2a", 0.6717, 0, 0.8693], ["Br", "2a", 0.8425, 0, 0.1232], ["Br", "2a", 1.0029, 0, 0.6151], ["Br", "4b", 0.0855, 0.2411, 0.1155], ["Br", "4b", 0.2415, 0.2408, 0.6199], ["Br", "4b", 0.4223, 0.2633, 0.8707], ["Br", "4b", 0.4261, 0.2493, 0.3714]], "relaxed_in": "r²SCAN+U+rVV10 (U = 1.7 eV on Mn)", "starting_structure": "a calculated one from the Alexandria database"}, "values": {"magnetic_order": "ferrimagnetic", "kind_of_order_is_decided_in_this_method": false, "net_moment_μB_per_formula_unit": 5.0, "magnetisation_T": 0.083, "site_moments_μB": {"Mn1": -4.55, "Mn2": 4.55, "Br1": 0.04, "Br4": 0.04, "Br5": 0.04, "Br8": 0.04}, "list_of_orders": [{"order": "spins opposed in none of the Mn2–Mn2 pairs at 3.93 Å, none of the Mn1–Mn2 pairs at 6.77 Å, all at 6.85 Å and all of the Mn2–Mn2 pairs at 6.90 Å", "energy_meV_per_magnetic_atom": -0.7}, {"order": "spins opposed in none of the Mn2–Mn2 pairs at 3.93 Å, all of the Mn1–Mn2 pairs at 6.77 Å, all at 6.85 Å and all of the Mn2–Mn2 pairs at 6.90 Å", "energy_meV_per_magnetic_atom": -0.7}, {"order": "the ground state's order (spins opposed in none of the Mn2–Mn2 pairs at 3.93 Å, all of the Mn1–Mn2 pairs at 6.77 Å, all at 6.85 Å and none of the Mn2–Mn2 pairs at 6.90 Å)", "energy_meV_per_magnetic_atom": -0.6}, {"order": "spins opposed in all of the Mn2–Mn2 pairs at 3.93 Å, all of the Mn1–Mn2 pairs at 6.77 Å, none at 6.85 Å and half of the Mn2–Mn2 pairs at 6.90 Å", "energy_meV_per_magnetic_atom": -0.4}, {"order": "parallel spins", "energy_meV_per_magnetic_atom": 0}]}, "ground_state": {"method": "r²SCAN+U+rVV10", "program": "dft", "energy_above_hull_meV_per_atom": 21}, "notes_on_the_results": {"notes": ["By their coarse meshes of k-points, the list's energies can be several meV off.", "The lowest orders that were compared lie within 1 meV per magnetic atom of each other, so in this method the crystal would order only below about 10 K, if at all, unless other pairs of spins couple more strongly.", "The crystal's strongest bonds, judged by their lengths, formed layers before its relaxation, and now form a three-dimensional network.", "The magnetic order is undecided, since the lowest states are too close to rank with confidence. One of them has opposed spins and no net moment, and the values are for another. Spins are parallel out to 3.96 Å, and opposed in all of the Mn1–Mn2 pairs at 6.77 Å and in all at 6.85 Å.", "No state is clearly lower than this one, of those found from 15 collinear starts. The list's distances and energies, per Mn, are from rougher runs with fewer k-points, on the structure relaxed from parallel spins. With the full k-points, and relaxed only where that promised a gain, this state lies 0.6 meV per Mn below parallel spins. Relaxing this order promised next to no gain, so its structure is the one to which the parallel start relaxed. The list leaves out further states, from −0.6 up."]}}